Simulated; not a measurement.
{"series": "N adatoms on faces of Ni", "what_changes": "the face", "about": "These values are gathered from the members' own records, and the series may have further members that aren't given here. A pair of members is compared in the methods that have both. The methods disagree on it if two put it in opposite orders, each by more than any stated margin, and it's otherwise too close to tell if one is within that margin. Signs are counted likewise. A percentage is null where the mean size is within the margin. Agreement between methods doesn't show that they're right.", "quantities": [{"quantity": "barrier for hopping, in the easiest direction, in eV", "methods_and_checks": ["Plane-wave PAW in the DFT code. Sites and paths were searched on a learned potential that was corrected to each member's first method, and were converged in every semilocal one, while any hybrid's values are single points. A barrier for hopping is the highest saddle on the lowest route that was found from the adatom's lowest site to a copy of it, less that site's energy. On flat faces, mostly of metals, r²SCAN+rVV10's barriers have a median error of 26% against 87 measurements, which misses our mark of 20%."], "members": [{"member": "Ni(100)", "RPBE": 1.37, "r²SCAN+rVV10": 1.63}, {"member": "Ni(111)", "RPBE": 0.538, "r²SCAN+rVV10": 0.555}], "agreement": {"margin": 0.02, "r²SCAN+rVV10 against RPBE": {"on_each_member's_sign": {"agree": 2, "disagree": 0}, "on_each_pair's_order": {"agree": 1, "disagree": 0}, "mean_difference": 0.138, "mean_absolute_difference_as_percent_of_the_mean_size": 14.5, "mean_absolute_difference_in_changes_between_members_as_percent_of_their_mean_size": 29.2}}}, {"quantity": "adsorption energy, in eV", "methods_and_checks": ["Plane-wave PAW in the DFT code. Sites and paths were searched on a learned potential that was corrected to each member's first method, and were converged in every semilocal one, while any hybrid's values are single points. An adsorption energy is from the clean slab and the free atom, and is negative where the atom binds. Against 26 measured adsorption energies of metal atoms, nearly all on metals, r²SCAN+rVV10's median error is 26% (0.53 eV; always guessing the measured median gives 15%), and it binds too strongly in 21. That misses our mark of 10%."], "members": [{"member": "Ni(100)", "RPBE": -5.639, "r²SCAN+rVV10": -5.984}, {"member": "Ni(111)", "RPBE": -4.978, "r²SCAN+rVV10": -5.101}], "agreement": {"margin": 0.02, "r²SCAN+rVV10 against RPBE": {"on_each_member's_sign": {"agree": 2, "disagree": 0}, "on_each_pair's_order": {"agree": 1, "disagree": 0}, "mean_difference": -0.234, "mean_absolute_difference_as_percent_of_the_mean_size": 4.4, "mean_absolute_difference_in_changes_between_members_as_percent_of_their_mean_size": 33.6}}}]}